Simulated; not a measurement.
{"formula": "Tl5CoCl8", "space_group": "I-4m2", "property": "band gap", "method": {"name": "HSE06, without phonons or spin–orbit coupling, but for the values that name the coupling", "program": "dft", "known_error": "In our tests on 44 magnetic insulators of 3d metals, HSE06 missed the measured gap, mostly an edge of absorption, by 0.7 eV on average, and was usually too wide."}, "notes": ["Whether the gap is direct is judged in the zone of the magnetic cell, which is twice as large as the crystal's primitive cell and folds its bands.", "HSE06 can hold up moments and open a false gap in a compound that is really a metal, as many with one d electron or a mixed valence are.", "That is with the moments along c, and is only an estimate, since a magnet's band edges may be other states in the two methods.", "The remaining notes are on the crystal's structure and ground state.", "r²SCAN+U+rVV10 can choose the wrong magnetic order, or give one to a crystal that really has none.", "With a U, an order of the d orbitals can distort a crystal far more than it really does."], "structure": {"cell": {"a": 8.704, "c": 12.528}, "sites": [["Tl", "2a", 0, 0, 0], ["Tl", "8i", 0.2415, 0, 0.3773], ["Co", "2c", 0, 0.5, 0.25], ["Cl", "8i", 0.2802, 0, 0.1423], ["Cl", "8i", 0.3011, 0, 0.644]], "relaxed_in": "r²SCAN+U+rVV10 (U = 2.3 eV on Co)", "starting_structure": "a calculated one from the Alexandria database"}, "values": {"band_gap_eV": 1.16, "gap_type": "indirect, but nearly direct", "least_direct_gap_eV": 1.18, "band_gap_with_spin_orbit_eV": 1.17, "sizes_of_the_largest_moments_within_atomic_spheres_μB": {"Co": 2.91, "Cl": 0.15}}, "ground_state": {"method": "r²SCAN+U+rVV10", "program": "dft", "energy_above_hull_meV_per_atom": 152, "band_gap_eV": 0.59, "band_gap_with_spin_orbit_eV": 0.61, "magnetic_order": "antiferromagnetic"}, "notes_on_the_results": {"notes": ["The gap with spin–orbit coupling is HSE06's, plus the 0.01 eV that the coupling adds to the gap in r²SCAN+U+rVV10 on this structure.", "The remaining notes are on the crystal's structure and ground state.", "The crystal's relaxation began in space group F-43m with 14 atoms in the primitive cell, and didn't keep that symmetry."]}, "run_times": {"this_property": ["HSE06 single point with band energies (28 atoms, 8 k-points, bands at 6 k-points, spin-polarised): 2.6 min on 32 vCPUs (Intel Xeon)."]}}